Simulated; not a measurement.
{"formula": "Ti4Mo2C3P3", "space_group": "C2/c", "property": "optical response and colour of a metal", "method": {"name": "r²SCAN", "program": "dft", "known_error": "In our tests on 21 metals, its reflectance near 633 nm missed the measured one by 4 percentage points in the median, but by 19 to 28 in copper, TiN and AuAl₂, and in an earlier test by 38 in VN."}, "notes": ["The spectrum is that of independent particles, without local fields or spin–orbit coupling. The free electrons' damping isn't calculated, but taken as 0.1 eV. The transitions between bands are smeared by 0.1 eV, and their lifetimes, which would smooth peaks and dips, are left out.", "A reflectance is a flat surface's at normal incidence, and the colour is that of its mirror reflection in daylight. They and ε are means over polarisations. The film is free-standing and has that mean ε, and the sunlight is AM1.5G. The sphere is far smaller than the wavelength, and a value for a range is a mean over photon energy.", "The lowest plasmon is taken as the first energy at which ε₁ rises through zero with an ε₂ under 2, or under 5 if that zero is sharp. The strongest peak of energy loss can lie far higher. Over 8 eV ε₁ often grazes zero, so the plasmon can be many eV wide, and another zero could have counted. Its energy hasn't been tested against measurement."], "values": {"unscreened_plasma_energy_of_free_electrons_eV": 2.79, "least_unscreened_plasma_energy_over_polarisations_eV": 2.46, "polarisation_of_plasmon_and_onset": "in the direction in which the crystal conducts best", "lowest_plasmon_eV": 21.78, "interband_onset_eV": null, "reflectance_percent": {"450 nm": 48, "550 nm": 50, "633 nm": 52, "650 nm": 53}, "permittivity_at_633_nm": {"ε1": 3.5, "ε2": 22}, "interband_ε2": {"0.5 eV": 51, "0.75 eV": 42, "1 eV": 36, "1.25 eV": 31, "1.5 eV": 27, "2 eV": 22, "3 eV": 16, "5 eV": 11}, "colour_CIELAB": {"L*": 76, "a*": 1, "b*": 2, "C*": 2}, "sunlight_absorbed_by_an_opaque_piece_percent": 46, "daylight_through_a_10_nm_film_percent": 23, "width_of_hyperbolic_range_eV": 0.0, "absorption_of_a_small_sphere_in_water_um2_per_um3": {"400 to 700 nm": 12, "700 to 1350 nm": 4.7}, "mean_interband_ε2_from_800_to_2500_nm": 36}, "structure": {"cell": {"a": 9.578, "b": 5.548, "c": 11.717, "beta": 105.79}, "sites": [["Ti", "8f", 0.1171, 0.0821, 0.102], ["Ti", "8f", 0.2153, 0.0844, 0.398], ["Mo", "8f", 0.0534, 0.415, 0.9052], ["C", "4c", 0.25, 0.25, 0], ["C", "8f", 0.0856, 0.2432, 0.5], ["P", "4e", 0, 0.9149, 0.25], ["P", "8f", 0.1661, 0.4172, 0.2506]], "relaxed_in": "r²SCAN", "starting_structure": "a calculated one from the Open Quantum Materials Database"}, "ground_state": {"method": "r²SCAN", "program": "dft", "energy_above_hull_meV_per_atom": 14, "magnetic_order": "none"}, "notes_on_the_results": {"notes": ["The free electrons' plasma energy is 2.79 eV (3.0 at 6° from a, 2.9 along b and 2.5 nearly perpendicular to the ab plane). The plasmon is given for light polarised in the direction in which the crystal conducts best. That polarisation's ε₁ first rises through zero at 0.67 eV, but with an ε₂ of 35 that is too damped to count as a plasmon. The lowest zero that is sharp, or has little loss, is the plasmon at 21.78 eV.", "For light polarised in the direction in which the crystal conducts best, the ε₂ of the transitions between bands is already over 1 at 0.3 eV, the lowest energy that is looked at, so no onset is given. A clear window, in which it stays under 1 just above the plasmon, is looked for only where the plasmon lies under 5 eV.", "At 633 nm, by axis, ε is −3.6 + 31i nearly perpendicular to the ab plane, 6.9 + 18i at 3° from a and 7.3 + 18i along b. Depending on the polarisation, the reflectance runs from 47 to 62%, a contrast of 15 points.", "The absorption of a small sphere of it in water has no strong, clear peak between 0.5 and 5 eV, but rises to 44 μm² per μm³ by 5 eV. The sphere's plasmon needs ε₁ near −3.5 and a small ε₂.", "From 1.84 eV to 3.49 eV, ε₁ is negative for one polarisation and positive for another, and that is the widest of several such stretches. But to count as hyperbolic it has to be larger in size than ε₂ in both, and no such range is 0.05 eV wide. Within that stretch it comes nearest at 2.28 eV, where ε is −5.2 + 23i perpendicular to the ab plane and 7.7 + 16i along b."]}, "run_times": {"this_property": ["r²SCAN single point with independent-particle optics (24 atoms, 200 k-points, 259 bands, k·p interpolation between the k-points): 98 s on 16 vCPUs (AMD EPYC)."]}}